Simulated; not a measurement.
{"formula": "SrCaCdP2", "space_group": "Cmc2_1", "property": "spin–orbit splittings at the band edges", "method": {"name": "r²SCAN with spin–orbit coupling", "program": "dft", "known_error": "In our tests on 11 semiconductors with no atom heavier than tellurium, r²SCAN's split-off energies were typically 5% under the measured ones (in Carrier and Wei, arXiv:cond-mat/0403409), while its gaps are usually too narrow, and its spin splittings have had only one test against measurement (Sakano et al., arXiv:1205.3005)."}, "notes": ["The bands, and so the gap, were made self-consistent with spin–orbit coupling, with no atom moved.", "Coordinates of k are in the reciprocal axes of the conventional cell.", "The remaining notes are on the crystal's structure and ground state.", "The gap in r²SCAN+rVV10 is typically 20 to 30% too narrow, by our tests."], "structure": {"cell": {"a": 4.261, "b": 16.731, "c": 6.913}, "sites": [["Sr", "4a", 0, 0.199, 0], ["Ca", "4a", 0, 0.0296, 0.3184], ["Cd", "4a", 0, 0.4023, 0.1529], ["P", "4a", 0, 0.1727, 0.5435], ["P", "4a", 0, 0.4416, 0.5287]], "relaxed_in": "r²SCAN+rVV10", "starting_structure": "a calculated one, made by putting other elements into a structure from the Materials Project or the Crystallography Open Database and relaxing it with the learned potential PET-OMat"}, "values": {"r²SCAN_gap_without_the_coupling_eV": 1.41, "r²SCAN_gap_with_the_coupling_eV": 1.4, "valence_top_at": "near k = (0.01, 0.02, 0)", "conduction_bottom_at": "zone-boundary point k = (0, 1, 0)", "valence_spin_splitting_meV": 8, "valence_spin_splitting_coefficient_α_eV_Å": 0.36, "conduction_spin_splitting_meV": 0, "conduction_spin_splitting_coefficient_α_eV_Å": "under 0.05"}, "ground_state": {"method": "r²SCAN+rVV10", "program": "dft", "energy_above_hull_meV_per_atom": 0, "magnetic_order": "none"}, "notes_on_the_results": {"notes": ["Without the coupling, the valence edge at Γ has three levels within 294 meV. With it, the second pair of levels there lies 29 meV lower than the first, and the third 306 meV lower. The closest fit to one threefold level has a split-off energy of 41 meV. That doesn't count as a value, since unrelated levels can fit so small an energy by chance.", "Without the coupling, the conduction edge isn't a threefold level that lies clear of the other bands, so it gets no split-off energy.", "Spins at the valence edge: the band's two branches lie 7.7 meV apart. The edge lies 0.013 Å⁻¹ from Γ, where time reversal makes them meet, and 1.5 meV higher than the band there. Near Γ they part by 2αk, with a linear coefficient α of 0.36 eV Å along [1 0 0] and next to nothing across it. The spins keep mostly to one axis, along [0 1 0]. Their component along it makes up 100% of their squared length, with each direction of k weighted by its splitting squared. Rashba's pattern makes up 45% of the spins' squared length, with the same weights.", "Spins at the conduction edge: the band's two branches lie within 1 meV of each other. Near the zone-boundary point k = (0, 1, 0) they have no splitting that is linear in k, or one with a coefficient under 0.05 eV Å. The fit gives about 0.013, which is too small to be resolved here."]}, "run_times": {"this_property": ["r²SCAN single point, 2 runs (10 atoms): 6 s (48 k-points) and 15 s (162 k-points) on 4 vCPUs (AMD EPYC).", "r²SCAN single point with band energies, 2 runs (10 atoms, 48 k-points): 14 s (bands at 8 k-points) and 25 s (bands at 67 k-points) on 4 vCPUs.", "r²SCAN+SOC single point with band energies (10 atoms, 48 k-points, with a search for the band edges over many further k-points): 32 s on 16 vCPUs (AMD EPYC).", "Together these used 13 vCPU-minutes."]}}